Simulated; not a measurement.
{"step": "Rh(C2H4)2(Cp)* → Rh(C2H4)(Cp)* + C2H4*", "abbreviations": {"Cp": "cyclopentadienyl, C5H5"}, "face": "Rh(111)", "about": "Part of a network of reactions for the thermal atomic layer deposition of Rh on itself. The slab was cut from the crystal at rev-vdW-DF2's lattice (a = 3.811 Å), and is 6.6 Å thick, with its lowest 50% of atoms held. In rev-vdW-DF2's tests of this slab with Cl, CO and an adatom, a finer k-mesh than the energies' moved an energy of adsorption by up to 0.01 eV (0.6%), a wider cell (where the site was the same) by 0.04 eV (2.1%), and more held layers by 0.06 eV (3.0%), where the percentages are of those energies' mean size. The clean slab has no moment in rev-vdW-DF2, but r²SCAN+rVV10 has a magnetic state that is 3 meV an atom lower, which isn't used.", "method": "Plane-wave PAW DFT in our DFT code. rev-vdW-DF2 made the structures and vibrations, from starts that learned potentials proposed, and r²SCAN+rVV10, optB88-vdW and RPBE are single points on those structures. optB88-vdW is close kin to rev-vdW-DF2, so their agreement shows little, and RPBE has no dispersion, so it binds large fragments too weakly. A star marks what is adsorbed. Each fragment is alone in its cell on a clean face, where a film that grows is crowded and rough. Energies are electronic, with no zero-point energy unless they say so. The slab is Rh100, with its lowest 50 atoms held, in a cell of 1.57 nm² by 27.5 Å, with a dipole correction. Its k-mesh is 2×2 shifted for structures and 3×3 for energies, which are extrapolated from a Gaussian smearing of 0.2 eV. Each energy had a search for lower electronic states. rev-vdW-DF2's also tested for a magnet, and the other methods have spin only where it found one. Wavenumbers are with the slab held still, so by the reduced mass the stretch of a bond to one of its atoms is too low, by up to about half where that atom is much the lighter. Reactants and products are each at their lowest found, and apart, from runs that aren't among those timed here. For a metal complex that any cycle doses, a whole silane, H2, O2, O3 and N2O, that is only among the forms in which it lands from the gas. Free molecules and solids were relaxed in rev-vdW-DF2 too, in cells and meshes of their own, and each method has one cutoff for them and the slab. Atoms count as bonded within 1.22 times the sum of their covalent radii plus 0.1 Å, and hollows of different stacking aren't told apart.", "search": "The learned potential PET-MAD began 32 scans, and refined the lowest, which it also tried at 24 other places. Another learned potential climbed from 32 copies of the lowest tops. DFT tried 3 of the lowest paths, and a lower one may exist. Moves between sites and conformers are taken to be faster than the step. One calculator jumped between all these structures, which is the likely cause of any warning on its trajectory's energy.", "known_errors": ["Against 15 barriers of small molecules on Ru, Rh, Ir and NiAl, derived from measurements (three are those of functionals that match molecular beams, one of them RPBE), the mean absolute error was 0.41 eV (46% of the mean size) in rev-vdW-DF2, 0.50 (55%) in r²SCAN+rVV10, 0.35 (39%) in optB88-vdW and 0.16 (18%) in RPBE. On average rev-vdW-DF2 put the 7 from the gas 0.56 eV (77%) too low, the 5 splittings on the surface 0.29 eV (31%) too low and the 3 recombinations 0.28 eV (22%) too high. In rev-vdW-DF2, 29 differences between them of over 0.2 eV (0.87 on average) were 58% off, and 86% had the right sign. So rev-vdW-DF2 missed our pass mark (0.2 eV and 25%, with differences under 50% off and 85% right in sign). RPBE met it. Trends between faces are barely tested. No measured case had a halogen, a precursor or a large ligand, or was on Mo or a silicide.", "In all 26 whole reactions that were checked against tabulated enthalpies (of metal halides, carbonyls and RuO₄), all four methods put the way from the gaseous precursor to the film too far uphill, by a mean 1.6 to 1.9 eV a molecule (47% to 57% of the mean size). Their spread doesn't show this error, and how it's shared among the steps is unknown.", "A random 162 steps were searched again on PET-MAD alone, about three times as hard and from another seed. In rev-vdW-DF2 its top was over 0.1 eV lower (about 14% of a typical barrier) in 24, and that much higher in 11. Only 10 of the lower ones were converged saddles that lead to the products, and those were at most 0.5 eV lower.", "As a test of the program alone, VASP made r²SCAN+rVV10 single points on the same structures for 1099 steps of smaller fragments without spin. Its barriers differed from our DFT code's by a mean 0.004 eV (0.6% of their mean size), and by at most 0.03."], "outcome": "The top is a saddle that was converged on DFT's forces, with a negative curvature along its mode. DFT relaxations from its two sides gave the structures before and after it. Those could stop at 0.05 eV/Å, so either may be a shelf and no true minimum.", "top_above_the_reactants_eV": {"rev-vdW-DF2": 1.56, "r²SCAN+rVV10": 1.58, "optB88-vdW": 1.51, "RPBE": 1.5, "range": "0.08 eV, 5% of their mean size (0.07 eV without RPBE)"}, "top_above_the_free_molecule_eV": {"rev-vdW-DF2": 0.16, "r²SCAN+rVV10": -0.19, "optB88-vdW": 0.13, "RPBE": 1.76, "range": "1.95 eV, 348% of their mean size (0.35 eV without RPBE)", "signs": "differ"}, "reaction_energy_eV": {"rev-vdW-DF2": -1.64, "r²SCAN+rVV10": -1.87, "optB88-vdW": -1.59, "RPBE": -0.77, "range": "1.10 eV, 75% of their mean size (0.28 eV without RPBE)", "signs": "agree"}, "rates": {"about": "By transition-state theory, at kT/h over the highest in free energy of the top and the two sides, with no tunnelling, diffusion or count of equivalent paths. Where two fragments meet, a constant is per site, and is to be multiplied by both coverages. The adsorbate's atoms vibrate harmonically on a rigid slab, with imaginary modes and those under 50 cm⁻¹ raised to that, which understates the entropy of what is loosely bound.", "°C": [200, 300, 400], "forward": {"rev-vdW-DF2_zero_point_change_to_the_top_eV": -0.08, "rev-vdW-DF2_prefactor_over_the_top_at_300_°C_per_s": "1.2e+13", "log10_rate_constant_per_s": {"rev-vdW-DF2": [-2.8, 0.0, 2.0], "r²SCAN+rVV10": [-3.0, -0.2, 1.8], "optB88-vdW": [-2.2, 0.5, 2.4], "RPBE": [-2.1, 0.5, 2.4], "range": [0.9, 0.7, 0.6], "range_without_RPBE": [0.8, 0.7, 0.6]}}, "backward": {"rev-vdW-DF2_zero_point_change_to_the_top_eV": 0.02, "rev-vdW-DF2_prefactor_over_the_top_at_300_°C_per_s": "5.5e+13", "log10_rate_constant_per_s": {"rev-vdW-DF2": [-20.6, -14.6, -10.3], "r²SCAN+rVV10": [-23.3, -16.8, -12.2], "optB88-vdW": [-19.5, -13.7, -9.6], "RPBE": [-10.7, -6.4, -3.4], "range": [12.6, 10.4, 8.8], "range_without_RPBE": [3.8, 3.1, 2.6]}}, "from_the_gas": {"about": "Of an ideal gas that is trapped at every collision, and then either leaves or takes this step, on 15 sites a nm².", "collisions_per_site_and_s_at_10_Pa": [5400.0, 4900.0, 4500.0], "log10_chance_per_collision": {"rev-vdW-DF2": [-5.5, -5.2, -5.0], "r²SCAN+rVV10": [-1.8, -2.2, -2.4], "optB88-vdW": [-5.2, -5.0, -4.8], "RPBE": [-22.6, -19.4, -17.0], "range": [20.8, 17.2, 14.6], "range_without_RPBE": [3.7, 3.0, 2.6]}}}, "in_rev-vdW-DF2": {"apart": {"Rh(C2H4)2(Cp)*": "C to 1 Rh (×5)", "Rh(C2H4)(Cp)*": "Rh to 4 Rh; C to 1 Rh (×6)", "C2H4*": "C to 1 Rh (×2)"}, "along_the_path": {"before": {"eV_against_the_top_on_the_structures_mesh": -1.5, "parting_Rh1–C8_Å": 2.12, "bonded": "C to 1 Rh (×5)"}, "top": {"eV_against_the_top_on_the_structures_mesh": 0.0, "parting_Rh1–C8_Å": 2.64, "bonded": "C to 1 Rh (×3); H to 1 Rh"}, "after": {"eV_against_the_top_on_the_structures_mesh": -1.28, "parting_Rh1–C8_Å": 5.37, "bonded": "C to 1 Rh (×6)"}}, "at_the_top": {"bonds_to_the_slab_Å": {"C8–Rh(s)": [2.2], "C11–Rh(s)": [2.2], "C20–Rh(s)": [2.26], "H21–Rh(s)": [1.72]}, "own_bonds_Å": {"Rh1–C2": 2.13, "Rh1–C5": 2.12, "C2–C5": 1.42, "C8–C11": 1.43, "Rh1–C14": 2.2, "Rh1–C16": 2.18, "C14–C16": 1.46, "Rh1–C18": 2.26, "C16–C18": 1.42, "Rh1–C20": 2.22, "C18–C20": 1.45, "C20–H21": 1.18, "Rh1–C22": 2.28, "C14–C22": 1.41, "C20–C22": 1.45}, "bader_charge_e": 0.09, "bader_charges_e": {"Rh1": 0.47, "C2": -0.11, "C5": -0.11, "C8": -0.16, "C11": -0.15, "C14": -0.06, "C16": -0.07, "C18": -0.08, "C20": -0.19, "C22": -0.08}, "work_function_eV": {"clean": 5.42, "with_it": 4.43}, "d_band_centre_of_the_bonded_atoms_when_clean_eV": -1.77, "largest_move_of_a_slab_atom_Å": 0.26, "wavenumbers_cm-1": "42i 22 29 48 57 70 81 115 116 131 184 243 267 300 313 332 355 408 460 533 552 629 674 686 735 758 763 764 794 800 804 849 850 860 879 891 913 923 947 1016 1026 1071 1142 1148 1174 1183 1186 1271 1312 1348 1385 1397 1417 1437 1477 1511 2040 2917 2960 3013 3020 3036 3056 3083 3106 3107 3111 3133 3145", "structure_Å": "Rh1 0.00 0.00 4.07; C2 1.07 0.84 5.70; H3 1.95 1.38 5.33; H4 0.42 1.44 6.34; C5 1.09 -0.57 5.80; H6 0.46 -1.08 6.53; H7 1.98 -1.12 5.51; C8 1.92 0.58 2.34; H9 2.87 1.04 2.64; H10 1.05 1.24 2.47; C11 1.86 -0.85 2.31; H12 2.77 -1.40 2.58; H13 0.95 -1.44 2.41; C14 -2.02 -0.81 4.38; H15 -2.30 -1.45 5.21; C16 -2.06 0.65 4.40; H17 -2.36 1.26 5.24; C18 -1.71 1.13 3.10; H19 -1.63 2.16 2.78; C20 -1.36 -0.04 2.31; H21 -0.38 0.03 1.66; C22 -1.64 -1.24 3.09; H23 -1.50 -2.26 2.75; Rh(s) 1.77 -0.07 0.25; Rh(s) -1.06 -0.08 0.08"}}, "notes": ["Rh(C2H4)2(Cp)* is taken as it lands from the gas, with no full bond from its Rh to the slab. A form with one may be much lower, and may be the one in which it lands on another face.", "Whatever has over nine atoms other than H is in a wider cell than the rest. Each energy is taken against its own cell's clean slab.", "In RPBE the reactant lies above the free molecule at this structure, so that method's rates here mean little."], "doubts": ["Some of these results are doubtful; see the notes after them."], "notes_on_the_results": {"doubts": ["Rh(C2H4)(Cp)* has a ring that lies on the slab, and holds its Rh by only one carbon, so it's well on the way to splitting."]}, "run_times": ["a search for a fragment's poses with the learned potential PET-MAD (123 atoms): 1,338 s on 16 vCPUs (AMD EPYC).", "a search for a step's saddles with the learned potential PET-MAD (123 atoms): 4,425 s on 16 vCPUs (AMD EPYC).", "rev-vdW-DF2 search for a saddle and its ends in our DFT code, with the learned potential PET-MAD choosing the steps, 2 runs (123 atoms): 1,277 to 12,304 s each on 16 vCPUs (AMD EPYC).", "rev-vdW-DF2 relaxation of a slab in our DFT code (100 atoms): 59 s on 16 vCPUs (AMD EPYC).", "rev-vdW-DF2 single point on a slab in our DFT code, with a search for lower electronic states, 3 runs (100 to 123 atoms): 39 to 1,100 s each on 16 vCPUs (AMD EPYC).", "r²SCAN+rVV10 single point on a slab in our DFT code, with a search for lower electronic states, 2 runs (100 to 123 atoms): 298 to 568 s each on 16 vCPUs (AMD EPYC).", "optB88-vdW single point on a slab in our DFT code, with a search for lower electronic states, 2 runs (100 to 123 atoms): 86 to 190 s each on 16 vCPUs (AMD EPYC).", "RPBE single point on a slab in our DFT code, with a search for lower electronic states, 2 runs (100 to 123 atoms): 68 to 108 s each on 16 vCPUs (AMD EPYC).", "searches for saddles and their ends with a learned potential, and not DFT (123 atoms): 39 s on one shared H100.", "rev-vdW-DF2 force constants of an adsorbate by finite differences in our DFT code, 4 runs (123 atoms): 1,602 to 2,085 s each on 16 vCPUs (AMD EPYC)."]}